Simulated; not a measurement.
{"formula": "CH6N2", "space_group": "P2_1/c", "property": "spin–orbit splittings at the band edges", "method": {"name": "r²SCAN with spin–orbit coupling", "program": "dft", "known_error": "In our tests on 11 semiconductors with no atom heavier than tellurium, r²SCAN's split-off energies were typically 5% under the measured ones (in Carrier and Wei, arXiv:cond-mat/0403409), while its gaps are usually too narrow, and its spin splittings have had only one test against measurement (Sakano et al., arXiv:1205.3005)."}, "notes": ["The bands, and so the gap, were made self-consistent with spin–orbit coupling, with no atom moved.", "The crystal has an inversion, which with time reversal keeps every level twofold, so no band's spins are split.", "Coordinates of k are in the reciprocal axes of the conventional cell.", "The remaining notes are on the crystal's structure and ground state.", "In a crystal of molecules, the gap in r²SCAN+rVV10 was typically 35 to 45% narrower than by G₀W₀ in our tests."], "values": {"r²SCAN_gap_without_the_coupling_eV": 4.37, "r²SCAN_gap_with_the_coupling_eV": 4.37, "valence_top_at": "near k = (0, 0.46, 0)", "conduction_bottom_at": "zone-boundary point k = (0.5, 0, 0)", "valence_spin_splitting_meV": 0, "valence_spin_splitting_coefficient_α_eV_Å": 0, "conduction_spin_splitting_meV": 0, "conduction_spin_splitting_coefficient_α_eV_Å": 0}, "structure": {"cell": {"a": 9.815, "b": 3.805, "c": 7.447, "beta": 107.51}, "sites": [["C", "4e", 0.1599, 0.0467, 0.4633], ["H", "4e", 0.0952, 0.6044, 0.8429], ["H", "4e", 0.1133, 0.1888, 0.9564], ["H", "4e", 0.1531, 0.5788, 0.0925], ["H", "4e", 0.3134, 0.1342, 0.3333], ["H", "4e", 0.3746, -0.0363, 0.0561], ["H", "4e", 0.4933, 0.2221, 0.63], ["N", "4e", 0.3071, 0.0478, 0.4612], ["N", "4e", 0.3884, 0.2178, 0.1062]], "relaxed_in": "r²SCAN+rVV10", "starting_structure": "a measured one from the Crystallography Open Database"}, "ground_state": {"method": "r²SCAN+rVV10", "program": "dft", "energy_above_hull_meV_per_atom": 218, "magnetic_order": "none"}, "notes_on_the_results": {"notes": ["Without the coupling, neither edge is a threefold level that lies clear of the other bands, so no split-off energy is given.", "The remaining notes are on the crystal's structure and ground state.", "Its volume ends 8% smaller than in the measured structure from which it began. The calculation leaves out thermal and zero-point expansion."]}, "run_times": {"this_property": ["r²SCAN single point (36 atoms, 36 k-points): 6 s on 4 vCPUs (AMD EPYC).", "r²SCAN single point (36 atoms, 140 k-points): 4 s on 16 vCPUs (AMD EPYC).", "r²SCAN single point with band energies, 3 runs (36 atoms, 36 k-points): from 4 s (bands at 9 k-points) to 10 s (bands at 86 k-points) on 16 vCPUs (AMD EPYC), summing to 21 s.", "r²SCAN+SOC single point with band energies (36 atoms, 36 k-points, with a search for the band edges over many further k-points): 8 s on 16 vCPUs (AMD EPYC).", "Together these used 9.2 vCPU-minutes."]}}